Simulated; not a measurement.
{"formula": "VPd14Sn", "space_group": "P4/mmm", "property": "relaxed structure and formation energy", "method": {"name": "r²SCAN", "program": "dft", "known_error": "On magnetic metals in our tests, it missed measured formation enthalpies by 0.08 eV per atom and volumes by 2% on average. Its competing phases and elements may have used any of our builds. Put on one zero, their energies agreed within 0.13 meV per atom in nine of ten, but about one magnetic run in fifty ended in another state."}, "notes": ["A learned potential took the relaxation's first steps, and DFT finished it. No distortion of lower symmetry was looked for, except any that an order of spins or orbitals brings, so the crystal may be unstable against one.", "The values with spin–orbit coupling rest on a further run, with no atom moved and the spins started along c. All the others leave it out.", "The hull is built from a list of measured and predicted phases of these elements, in the same method. Most of those were relaxed by a learned potential and then loosely by DFT, which in a few left the potential's cell as it was.", "In our tests the cohesive energies of 22 transition metals missed by 0.4 eV per atom on average, and a compound carries its elements' errors in proportion.", "The states at the Fermi level are averaged over about 0.1 eV.", "A label such as Pd1 counts that element's sites, in the structure's order.", "The formation energy is relative to bcc V, fcc Pd (ferromagnetic in r²SCAN, unlike the real metal; the moments lower that metal by about 10 meV per Pd atom) and grey Sn.", "Our list of phases has no other structure of this formula, so none was compared.", "r²SCAN puts grey tin, the reference for Sn, about 0.1 eV per atom too far below white tin, the metal (against the real difference in Mehl et al., arXiv:2010.07168). So a metal's formation energy can be about 0.1 eV too high for each Sn atom, as our fit to measured intermetallics also finds, with a wide scatter. That changes its energy above the hull only where elemental Sn is a competing phase.", "r²SCAN can give a metal moments that are too large, or that the real one lacks, and can choose the wrong order."], "values": {"formation_energy_eV_per_atom": -0.201, "energy_above_hull_meV_per_atom": 31, "cohesive_energy_eV_per_atom": 4.28, "band_gap_eV": 0.0, "states_at_fermi_level_per_eV_per_atom": 1.05, "unenhanced_sommerfeld_coefficient_mJ_per_K2_per_mol_of_atoms": 2.47, "density_g_per_cm3": 11.42, "volume_Å3_per_atom": 15.09, "magnetic_order": "ferromagnetic", "kind_of_order_is_decided_in_this_method": true, "net_moment_μB_per_formula_unit": 1.04, "formation_energy_with_spin_orbit_eV_per_atom": -0.2, "band_gap_with_spin_orbit_eV": 0.0, "states_at_fermi_level_with_spin_orbit_per_eV_per_atom": 1.06, "dimensions_of_bonding": 3, "is_polar": false, "nearest_neighbours_Å": {"V–Pd": 2.73, "Pd–Pd": 2.74, "Pd–Sn": 2.77}, "neighbours": {"V": "12 Pd (8 at 2.73 and 4 at 2.78 Å) [cuboctahedron]", "Pd1 and Pd3": "12 Pd at 2.77 to 2.79 Å [cuboctahedron]", "Pd2": "12 Pd (4 at 2.78 and 8 at 2.81 Å) [cuboctahedron]", "Pd4": "8 Pd at 2.75 Å, 2 V at 2.78 Å and 2 Sn at 2.78 Å [cuboctahedron]", "Pd5": "1 V at 2.73 Å, 10 Pd at 2.74 to 2.82 Å and 1 Sn at 2.77 Å [cuboctahedron]", "Sn": "12 Pd (8 at 2.77 and 4 at 2.78 Å) [cuboctahedron]"}, "shortest_distances_of_other_pairs_Å": {"V–Sn": 3.93}, "lowest_mixture_of_other_formulas": [{"formula": "VPd8", "space_group": "I4/mmm", "share_of_atoms": 0.562, "formation_energy_eV_per_atom": -0.173, "structure_is_by_analogy": true}, {"formula": "Pd13Sn2", "space_group": "P-1", "share_of_atoms": 0.312, "formation_energy_eV_per_atom": -0.291, "structure_is_from": "OQMD"}, {"formula": "Pd5Sn", "space_group": "Cmme", "share_of_atoms": 0.125, "formation_energy_eV_per_atom": -0.353, "structure_is_by_analogy": true}], "energy_above_that_mixture_meV_per_atom": 31}, "structure": {"cell": {"a": 5.561, "c": 7.805}, "sites": [["V", "1a", 0, 0, 0], ["Pd", "1b", 0, 0, 0.5], ["Pd", "1d", 0.5, 0.5, 0.5], ["Pd", "2e", 0, 0.5, 0.5], ["Pd", "2f", 0, 0.5, 0], ["Pd", "8r", 0.2464, 0.2464, 0.2462], ["Sn", "1c", 0.5, 0.5, 0]], "relaxed_in": "r²SCAN", "before_relaxation": {"source": "a calculated one from the Alexandria database", "space_group": "P4/mmm", "cell": {"a": 5.647, "c": 7.766}, "sites": [["V", "1a", 0, 0, 0], ["Pd", "1b", 0, 0, 0.5], ["Pd", "1d", 0.5, 0.5, 0.5], ["Pd", "2e", 0, 0.5, 0.5], ["Pd", "2f", 0, 0.5, 0], ["Pd", "8r", 0.2454, 0.2454, 0.2453], ["Sn", "1c", 0.5, 0.5, 0]]}}, "run_times": {"relaxation_and_ground_state": ["The learned potential PET-OMat, first guess at the structure, which DFT may not use (16 atoms): 8 s on 4 vCPUs (Intel Xeon).", "r²SCAN single point, 4 runs (16 atoms): from 25 s (245 k-points, light settings) to 62 s (200 k-points, spin-polarised, light settings) on 4 vCPUs (Intel Xeon), summing to 2.9 min.", "r²SCAN single point, 13 runs (spin-polarised): from 22 s (16 atoms, 245 k-points, light settings) to 8.8 min (64 atoms, 288 k-points) on 16 vCPUs (Intel Xeon), summing to 25 min.", "r²SCAN relaxation (16 atoms, 150 k-points, spin-polarised, 5 steps): 57 s on 16 vCPUs (Intel Xeon).", "r²SCAN single point with band energies (16 atoms, 1,152 k-points, bands at 100 k-points, spin-polarised): 1.7 min on 16 vCPUs (Intel Xeon).", "r²SCAN single point with density of states (16 atoms, 72 k-points, 576-point k-mesh for the density of states, spin-polarised): 33 s on 16 vCPUs (Intel Xeon).", "r²SCAN+SOC single point with density of states (16 atoms, 72 k-points, 576-point k-mesh for the density of states): 1.9 min on 16 vCPUs (Intel Xeon).", "Together these used 8.4 vCPU-hours."]}}